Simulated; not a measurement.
{"fragment": "SiH2I2", "formula": "SiH2I2", "covered_by": "CH3CH(CH3)O*, 6 in the cell, or 4.4 a nm²", "face": "C54-TiSi₂(111)", "about": "Part of a network of reactions for the thermal atomic layer deposition of TiSi2 on itself. The slab was cut from the crystal at rev-vdW-DF2's lattice (a = 4.805, b = 8.267, c = 8.541 Å), and is 6.9 Å thick, with its lowest 42% of atoms held and Si outermost. In rev-vdW-DF2 it had the lowest surface energy of 26 endings of 9 low-index faces that aren't polar, each in its smallest cell, at chemical potentials midway between those of the film's equilibria with its two neighbouring solids. In rev-vdW-DF2's tests of this slab with Cl, CO and an adatom, a finer k-mesh than the energies' moved an energy of adsorption by up to 0.01 eV (1.1%), a wider cell (where the site was the same) by 0.006 eV (0.5%), and more held layers by 0.04 eV (3.5%), where the percentages are of those energies' mean size. The film is taken to be this form of the crystal, though it may grow in another, or be amorphous.", "method": "Plane-wave PAW DFT in our DFT code. rev-vdW-DF2 made the structures and vibrations, from starts that learned potentials proposed, and r²SCAN+rVV10, optB88-vdW and RPBE are single points on those structures. optB88-vdW is close kin to rev-vdW-DF2, so their agreement shows little. RPBE has no dispersion, so it binds large fragments too weakly, to the slab and to each other. A star marks what is adsorbed. Energies are electronic, with no zero-point energy unless they say so. PET-MAD ran with D3 dispersion. The slab is Ti24Si48, with its lowest 30 atoms held, in a cell of 1.36 nm² by 30 Å, with a dipole correction. Its k-mesh is 2×2 shifted for structures and 3×3 for energies, which are extrapolated from a Gaussian smearing of 0.2 eV. Each energy had a search for lower electronic states. rev-vdW-DF2's also tested for a magnet, and the other methods have spin only where it found one. In a bond or a structure the slab's atoms are marked (s) and the layer's (l), and z is from the slab's highest atom under the layer alone. Atoms count as bonded within 1.22 times the sum of their covalent radii plus 0.1 Å, and hollows of different stacking aren't told apart. Wavenumbers are with the slab held still, so by the reduced mass the stretch of a bond to one of its atoms is too low, by up to about half where that atom is much the lighter. The layer is held still too, so the stretch of a heavy atom's bond to one of its light atoms can be several times too low. The layer's copies are spectators, and whatever the equation names is added to them. Every structure has that same count, which stay whole on the slab but are arranged anew, and its energy is taken against the layer alone, as its own search arranged it, which needn't be the lowest way. What is added can squeeze the spectators into the rest of a small cell, which can cost more than on a wide face at this coverage. Only a metal atom that is added, bare or in a complex, may bond to spectators, and not if one of its ligands is their like. Any other bond to one counts as another species, and so as another step. Whether such a layer would form, or last at a process's temperature, isn't tested here.", "the_layer_alone_in_rev-vdW-DF2": {"copies_by_their_bonds": {"O to 1 Si": 3, "O to 1 Si and 1 Ti": 3}, "it_rebuilds_the_face": "It moves atoms of the slab by up to about 1.1 Å."}, "known_errors": ["Against 9 binding energies of H, O and small molecules on Ru, Rh and Ir, derived from measurements, the mean absolute error was 0.33 eV (29% of the mean size) in rev-vdW-DF2, 0.49 (43%) in r²SCAN+rVV10, 0.33 (29%) in optB88-vdW and 0.29 (25%) in RPBE. In rev-vdW-DF2, all of them were too strong. RPBE's error is mostly that of NH₃ and two alkanes, which it binds too weakly or not at all. In rev-vdW-DF2, 7 differences between them of over 0.2 eV (0.61 on average) were 25% off, and 100% had the right sign. So rev-vdW-DF2 missed our pass mark (0.2 eV and 25%, with differences under 50% off and 85% right in sign). Trends between faces are barely tested. No measured case had a halogen, a precursor or a large ligand, or was on Mo or a compound.", "That check is of clean faces. Among spectators only two values were checked, water's binding among O on Ru and CO's barrier to burning among O on Rh (with 0.44 of a layer, against the measured 0.5), and the mean absolute error was 0.18 eV (20% of the mean size) in rev-vdW-DF2, 0.33 (37%) in r²SCAN+rVV10, 0.18 (21%) in optB88-vdW and 0.27 (30%) in RPBE. These are too few for a pass.", "A lower arrangement may exist. A fragment that is no step's reactant has seldom had such a start.", "Of 161 random states and tops on covered faces, a search twice as long from another seed found one lower by over 0.1 eV for 29 (18%), by 1.12 eV at most, and only a higher one for 25. It found one for 1 of the 2 that had none.", "In 14 random cases with no spin in the narrower cells, VASP's r²SCAN+rVV10 gave the saddles' heights over their two ends within 0.008 eV of this program's on average (1.0% of their mean size), and 0.04 eV at worst."], "search": "The learned potential PET-MAD relaxed 112 starts, and then 240 changes to the lowest. The starts brought the free molecule down onto the layer or into a hole in it, or took its poses from the clean face, so a lower form may lie behind a barrier. Some were set aside, as one of the slab's atoms left its site (9 starts); it broke up (6 starts); it bonded to a spectator (1 start). Another learned potential relaxed the lowest again. DFT relaxed 6 of the proposed structures.", "reaction": "SiH2I2(g) → SiH2I2*", "its_energy_eV": {"covered": {"rev-vdW-DF2": -0.34, "r²SCAN+rVV10": -0.36, "optB88-vdW": -0.49, "RPBE": 0.19, "range": "0.68 eV, 197% of their mean size (0.15 eV without RPBE)", "signs": "differ, but only by RPBE's"}, "clean": {"rev-vdW-DF2": -0.52, "r²SCAN+rVV10": -0.5, "optB88-vdW": -0.58, "RPBE": 0.34}}, "rise_from_the_clean_face_eV": {"rev-vdW-DF2": 0.18, "r²SCAN+rVV10": 0.14, "optB88-vdW": 0.09, "RPBE": -0.15, "range": "0.33 eV, 236% of their mean size (0.09 eV without RPBE)", "signs": "differ, but only by RPBE's"}, "entrance": "PET-MAD pressed the molecule through the layer onto the slab and lifted it off in several ways, and DFT relaxed only the highest point of the lowest one or two, with the height of its centre held and springs that keep its bonds from stretching far, which can raise it. A point whose layer then moved by over 0.8 Å is passed over, so the easiest way in may be lower. It lay 6.6 Å from the slab, and at 1.16 eV against the free molecule in rev-vdW-DF2. It was still 1.0 Å above the layer there, so that energy probably comes from bending the molecule or rearranging the layer, which weren't told apart. It may be a real cost of getting ready to bind, or may be the search's.", "in_rev-vdW-DF2": {"bonded": "it lies clear of the slab", "bonded_on_the_clean_face": "I to 1 Ti", "bonds_to_the_slab_Å": "none, and the nearest contact is 5.80 Å", "own_bonds_Å": {"I1–Si2": 2.45, "Si2–H3": 1.49, "Si2–H4": 1.49, "Si2–I5": 2.45}, "bader_charge_e": 0.03, "bader_charges_e": {"I1": -0.51, "Si2": 2.28, "H3": -0.62, "H4": -0.62, "I5": -0.5}, "work_function_eV": {"the_layer_alone": 3.12, "with_it": 3.12}, "wavenumbers_cm-1": "11 12 20 23 25 52 81 310 378 478 642 764 897 2175 2200", "to_the_nearest_spectators_Å": ["I5–H(l) 3.34", "I5–H(l) 3.40", "I1–H(l) 3.51"], "structure_Å": "I1 0.00 0.00 5.94; Si2 2.34 0.74 5.95; H3 2.97 0.29 4.68; H4 3.01 0.14 7.14; I5 2.55 3.18 6.10; H(l) 0.76 2.89 3.28; H(l) 4.75 4.48 3.86; H(l) 1.62 -0.85 2.95"}, "notes": ["SiH2I2* is bound differently on the clean face (I to 1 Ti), so the two faces' values are of unlike states."], "doubts": ["Some of these results are doubtful; see the notes after them."], "notes_on_the_results": {"doubts": ["SiH2I2*, with the layer, moves an atom of the slab by about 1.12 Å, so it doesn't simply lie on the face as that was cut.", "In rev-vdW-DF2 1 of 6 starts of SiH2I2* didn't stay as they were. The lowest of those became SiHI2* + H*, 1.17 eV above the given state, which may be short-lived.", "SiH2I2* on the clean face has a pose 0.46 eV lower in rev-vdW-DF2 that counts as broken, though its Si–H distance is only 2.06 Å, so its energy depends on where a bond is taken to end.", "In rev-vdW-DF2 2 of 5 starts of SiH2I2* on the clean face didn't stay as they were. The lowest of those became SiHI2* + H*, 0.46 eV below the given state, which may be short-lived.", "On PET-MAD 17 of 112 starts of SiH2I2* on the clean face broke up, so it may split as it lands. Its state is only the lowest that stayed whole."]}, "run_times": ["a search for a fragment's layers with the learned potential PET-MAD (204 atoms): 7,792 s on 16 vCPUs (AMD EPYC).", "anneals by molecular dynamics, and relaxations with a learned potential, and not DFT (138 atoms): 134 s on one shared H100.", "relaxations with a learned potential, and not DFT, 2 runs (138 to 143 atoms): 3 s each on one shared H100.", "rev-vdW-DF2 relaxation of a slab in our DFT code, 11 runs (138 to 143 atoms): 95 to 644 s each on 16 vCPUs (AMD EPYC, Intel Xeon).", "rev-vdW-DF2 single point on a slab in our DFT code, with a search for lower electronic states, 7 runs (138 to 143 atoms): 33 to 486 s each on 16 vCPUs (AMD EPYC, Intel Xeon).", "a search for a fragment's poses with the learned potential PET-MAD (77 atoms): 744 s on 16 vCPUs (AMD EPYC).", "a search for a fragment's poses among spectators with the learned potential PET-MAD (143 atoms): 4,174 s on 16 vCPUs (AMD EPYC).", "r²SCAN+rVV10 single point on a slab in our DFT code, with a search for lower electronic states, 4 runs (138 to 143 atoms): 172 to 499 s each on 16 vCPUs (AMD EPYC, Intel Xeon).", "optB88-vdW single point on a slab in our DFT code, with a search for lower electronic states, 4 runs (138 to 143 atoms): 53 to 103 s each on 16 vCPUs (AMD EPYC, Intel Xeon).", "RPBE single point on a slab in our DFT code, with a search for lower electronic states, 4 runs (138 to 143 atoms): 58 to 71 s each on 16 vCPUs (AMD EPYC, Intel Xeon).", "rev-vdW-DF2 force constants of an adsorbate by finite differences in our DFT code (143 atoms): 520 s on 16 vCPUs (AMD EPYC).", "rev-vdW-DF2 relaxation with a molecule's height held in our DFT code, with the learned potential PET-MAD choosing the steps (143 atoms): 249 s on 16 vCPUs (Intel Xeon)."]}